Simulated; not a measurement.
{"formula": "LiInMo3O8", "space_group": "P3m1", "property": "point defect", "of": {"defect": "Sn on In's site"}, "method": {"name": "DD-RSH-CAM supercell at one k-point, with the atoms held where r²SCAN left them after a search in PBEsol, and corrected for its size", "program": "VASP 6.6.1, with our DFT code for the band gap and the permittivities, and pydefect 0.10.1 for the correction", "known_error": "Seventeen donors' levels were 0.19 eV from measured ones on average, but the six deeper than 0.1 eV were 0.4 off and the worst 1.7."}, "notes": ["Charges from +1 to −1 were calculated, in a supercell of 78 atoms whose images lie 9.9 Å apart. There, at one mean-value k-point, away from Γ, VASP relaxed ten defect structures with PBEsol, and then, with r²SCAN, the best at each charge that the defect held. A relaxation stops, often at its first step in the second functional, once it is predicted to gain under 4 meV more in the first or 8 meV in the second, and that gain is counted. One that runs out of steps may have up to 50 meV left. The size correction (after Kumagai and Oba) uses a static permittivity of 8.5 to 16.1 by axis.", "Only the nearest neighbours are listed, so longer bonds may be left out.", "The remaining notes are on the crystal's structure and ground state.", "The gap in r²SCAN is typically 20 to 30% too narrow, by our tests."], "caution": "Some of these results are doubtful; see the notes after them.", "structure": {"cell": {"a": 5.737, "c": 5.02}, "sites": [["Li", "1a", 0, 0, 0], ["In", "1b", "1/3", "2/3", 0.0331], ["Mo", "3d", 0.813, 0.187, 0.555], ["O", "1a", 0, 0, 0.3604], ["O", "1c", "2/3", "1/3", 0.8352], ["O", "3d", 0.1587, 0.8413, 0.7795], ["O", "3d", 0.5007, 0.4993, 0.3174]], "relaxed_in": "r²SCAN", "starting_structure": "a calculated one from the Materials Project"}, "values": {"host_band_gap_eV": 3.14, "stable_charges": [1, 0], "further_charges_may_be_stable": true, "transition_levels": [{"charges": "+1/0", "above_valence_band_eV": 2.43, "below_conduction_band_eV": 0.71}]}, "ground_state": {"method": "r²SCAN", "program": "our DFT code", "energy_above_hull_meV_per_atom": 0, "magnetic_order": "none"}, "notes_on_the_results": {"notes": ["VASP then ran DD-RSH-CAM on two of the defect's structures and on the perfect cell, with the atoms held. Those are the states that were stable in r²SCAN or might become so, and the hybrid hasn't tested any other charge. The valence-band top is the perfect cell's highest level, moved by r²SCAN's step from its k-point to the true top, and the gap of 3.1 eV is DD-RSH-CAM's by our DFT code. DD-RSH-CAM's share of exact exchange falls from 100% at short range to 16% at long range, which is the inverse of the crystal's electronic permittivity, and is half way between at 0.3 Å. Where a band edge is made of d levels whose shell isn't full, DD-RSH-CAM's gap can be far too wide: by 1 to 3 eV in the monoxides from MnO to NiO (Liu et al., 2020, J. Phys.: Condens. Matter 32, 015502). In our tests it is 0.7 eV too wide in TiO₂, whose shell is empty, and in LiCoO₂, whose cobalt has no moment, it is 6.5 eV where HSE06 gives 4.2.", "As the Fermi level rises through the gap, the defect's charge goes from +1 to 0. (+1/0) lies 2.43 eV above the valence-band top and 0.71 eV below the conduction-band bottom. No negative state was found to be stable in the gap (but no starting structure put a second electron into the first one's distortion).", "Counting from the valence-band top, the study from r²SCAN's energies, in HSE06's gap of 2.7 eV, has (+1/0) at 2.10 eV. That puts (+1/0) 0.58 eV below HSE06's conduction-band bottom. That study's energy at a charge of 0 isn't plain r²SCAN's, whose self-interaction tends to spread a carrier. The trapped electron's energy is taken from its orbital, as calculated in the same structure without that carrier. Not all of that study's levels are settled.", "At a charge of +1, it has 6 O at 2.08 to 2.13 Å, where In had 6 O at 2.15 to 2.19 Å. At a charge of 0, with one unpaired electron and 66% of the atoms' spin on one Mo, it has 6 O at 2.06 to 2.13 Å, where In had 6 O at 2.15 to 2.19 Å.", "At a charge of 0, DD-RSH-CAM leaves a force of 1.1 eV/Å, net of any in the perfect cell, on an atom, so that state might gain up to some tenths of an eV by relaxing. With self-interaction taken out, the study in r²SCAN traps an electron 0.58 eV from the conduction-band bottom, at a charge of 0. Methods can differ by half an eV or more on such a carrier, even on one structure.", "At a charge of −1 the extra electrons spread widely from each of the search's usual starting structures that settled in PBEsol, whose conduction band lies too low. So four distorted starting structures were relaxed again at a k-point where that band lies 0.10 eV higher. None gave a settled structure with those electrons localised in the gap. A DX centre isn't ruled out."]}, "run_times": {"this_property": ["Our DFT code, r²SCAN DFPT permittivity and Born charges with their ground state (13 atoms, 150 k-points, further k-points of its own for the field's response): 9 s on 16 vCPUs (Intel Xeon).", "Our DFT code, RPA@r²SCAN dielectric matrix at one q-point with its ground state (13 atoms, 9 k-points, 1,284 empty bands, 150 eV screening cutoff): 50 s on 16 vCPUs (Intel Xeon).", "Our DFT code, DD-RSH-CAM single point (13 atoms, 80 k-points): 41 s on 16 vCPUs (Intel Xeon).", "Our DFT code, DD-RSH-CAM's screened stand-in single point with band energies (13 atoms, 80 k-points, bands at 2 k-points): 89 s on 16 vCPUs (Intel Xeon).", "Our DFT code, r²SCAN single point (13 atoms, 80 k-points): 7 s on 4 vCPUs (Intel Xeon).", "Our DFT code, HSE06 single point with band energies (13 atoms, 80 k-points, bands at 2 k-points): 38 s on 16 vCPUs (Intel Xeon).", "Our DFT code, r²SCAN single point with band energies (13 atoms, 150 k-points, bands at 4 k-points): 11 s on 4 vCPUs (Intel Xeon).", "Our DFT code, r²SCAN DFPT Γ-point phonons, permittivity and Born charges with their ground state (13 atoms, 150 k-points, further k-points of its own for the field's response): 49 s on 16 vCPUs (Intel Xeon).", "pydefect, finite-size charge corrections, 16 runs: 1 to 3 s each on 4 vCPUs (AMD EPYC), summing to 38 s.", "Its runs, timed or not, include those on the perfect crystal, and the semilocal search for the defect's structures."]}}